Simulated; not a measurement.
{"property": "formation energy and charge levels of a defect in a 2D semiconductor or insulator", "host": "monolayer PtSe₂ (1T)", "formula": "PtSe2", "defect": "an adatom of Cr", "symbol": "Cr_ad", "series": ["Adatoms on monolayer PtSe₂, with what is put in changing", "Monolayers with Cr as an adatom, with the host changing"], "method": "Plane-wave PAW DFT in our DFT code, on a free-standing monolayer that repeats only in its plane, with no symmetry and no vibrations. r²SCAN+rVV10 made 137 rough relaxations in a cell of 36 sites at one k-point, from different sites, remade bonds, random moves and net spins, and from the lowest neutral shapes among 120 relaxations in the learned potential PET-MAD and in another. r²SCAN+rVV10 relaxed the lowest few at each charge in the main cell of 75 sites at Γ, and HSE06, which has no dispersion here, relaxed the lowest few of those, and each charge's shape at the next. r²SCAN+rVV10 also tried HSE06's lowest. rev-vdW-DF2 relaxed only r²SCAN+rVV10's lowest, or failing that HSE06's. Each of these three functionals has its own lattice, which is held. Forces were brought under 0.025 eV/Å. The charges from −2 to +2 were tried. The screened hybrid is a single point on HSE06's structure. It is r²SCAN with a share of exact exchange that follows the sheet's calculated screening, from 6% at short range to 100% at long range. Spin–orbit coupling is only in the values that name it, which are single points with any moment along the normal. Each listed charge's lowest state in the main cell was tested by our DFT code's search for lower electronic states. A charged cell is corrected to a lone defect by our own form of the dielectric-slab correction (after Komsa and others, Phys. Rev. X 4, 031044), with r²SCAN+rVV10's static polarisabilities and the far atoms' potentials.", "lab_check_and_known_error": "This kind missed its lab check for levels, sites and ionisation energies, and passed it for the type of doping. The levels were measured by tunnelling in Mo and W dichalcogenides on substrates, while these sheets are free, and are themselves uncertain by 0.1 to 0.35 eV. With spin–orbit shifts added, HSE06's one-electron levels missed 21 measured depths by 0.30 eV on average (14% of the gap, against a mark of 10%), mostly by being shallower, and ordered 87% of clearly different pairs rightly. Its charge transition levels missed 12 by 0.29 eV (15%), the screened hybrid's by 0.27 (14%), and both ordered only 55% rightly. HSE06 had the measured type of doping in 24 of 26 cases, and the site, shape or spin in 10 of 14, some of them measured on thicker crystals, and two hosts' ionisation energies missed by 3% on average. Before doubtful measurements were set aside those were 25 of 29, 10 of 15 and, for three hosts, 6%. No formation energy was checked against a measurement. In r²SCAN+rVV10, and mostly in Mo and W dichalcogenides, a cell about twice as large moved formation energies and levels by 0.02 eV on average (under 1% of the mean energy or gap), though a shallow carrier's can move by 0.2. In that functional VASP repeated 49 formation energies to 0.02 eV on average (0.7% of their mean size), and 99 levels to under 0.01 eV (0.3% of the gap). In 59 cases from across this kind, a search with three times the starts found an HSE06 state that was over 0.1 eV lower (4% of a typical gap) at 10 of 195 charges, by up to 0.85 eV, though at none in a Mo or W dichalcogenide.", "definitions": "A defect counts as named while its guests stay near their sites and no other atom leaves its own by most of a bond. Other defects of the same atoms, such as swaps, weren't searched in full. Charge transition levels are thermodynamic, between the lowest shapes and spins found at each charge, and include the weakly screened energy of charging a sheet in vacuum. Of the band gaps, only the screened hybrid's and G₀W₀'s have that energy too, so a level just beyond another method's edge (a negative depth) can be inside a free sheet's gap. The screened hybrid's depths can be a few tenths of an eV too large, as its gap is mostly wider than G₀W₀'s and lacks spin–orbit coupling. A substrate or a dielectric would narrow the gap, and make donors and acceptors shallower. A carrier spreads over the cell if its mean weight on the outer half of the atoms is over 60% of that on all. A charge that is only such a carrier isn't counted, and a method that doesn't hold a charge has no value for its levels. A defect that is positive at mid-gap acts as a donor, and one that is negative as an acceptor, while a neutral one may still be a deep trap. There two charges are given where a level lies within 0.1 eV, and a neutral defect's spread carrier counts as given up. The screening length is 2π times the in-plane polarisability. One-electron levels are Kohn–Sham eigenvalues above that method's valence band, aligned by the far atoms with no charge correction. They're among the ten bands on either side of the last filled one, less those that spread over the cell. Without spin or spin–orbit coupling each holds two electrons. HSE06's solid reservoirs have r²SCAN+rVV10's cells, which are scaled to its own minimum unless they hold layers, chains or molecules. In a limit that is rich in one of the host's elements, the monolayer sets the other's, and no further compound is considered. A method in which the monolayer is unstable against its elements has no such limits. Heights count from the bent sheet, and nearest atoms are in Å from the defect's middle, with z along the normal. Moments are Hirshfeld's. A small v is a vacancy.", "notes": ["HSE06 suits metals poorly, so its formation energies that rest on metallic Pt are less sure, though the levels don't rest on that. In HSE06, r²SCAN+rVV10 and rev-vdW-DF2 that metal has a cohesion of about 4.9, 6.1 and 5.9 eV an atom.", "The functionals differ over magnetic metals, and HSE06 suits them least, so formation energies from metallic Cr are less sure, though the levels don't rest on that. In HSE06, r²SCAN+rVV10 and rev-vdW-DF2 that metal has 3.2, 2.4 and 0.7 μB, and a cohesion of 2.8, 3.7 and 4.3 eV an atom.", "In HSE06 and r²SCAN+rVV10 neutral Cr_ad is metastable, since the same atoms are lower as another defect, which is described at the end. No barrier between them was calculated, and no other neutral value is of that form.", "In HSE06 the level to the charge +2 lies well inside the valence band, and isn't listed.", "In HSE06 the level to the charge -2 lies well inside the conduction band, and isn't listed."], "host_values": {"lattice_constants_Å": {"HSE06": [3.692], "r²SCAN+rVV10": [3.684], "rev-vdW-DF2": [3.719]}, "bonds_in_HSE06_Å": {"Pt–Se": [2.5]}, "band_gap_eV": {"HSE06": 1.98, "screened hybrid": 2.47, "r²SCAN+rVV10": 1.57, "rev-vdW-DF2": 1.3, "r²SCAN+rVV10 with spin–orbit coupling": 1.4, "G₀W₀ from r²SCAN, on HSE06's structure": 2.35}, "valence_band_from_the_vacuum_eV": {"HSE06": -6.13, "screened hybrid": -6.44, "r²SCAN+rVV10": -5.95, "rev-vdW-DF2": -5.86, "r²SCAN+rVV10 with spin–orbit coupling": -5.75}, "static_screening_length_in_r²SCAN+rVV10_Å": 45.9, "formation_energy_eV_per_formula_unit": {"HSE06": -1.55, "r²SCAN+rVV10": -1.06, "rev-vdW-DF2": -0.88}}, "formation_energy_when_neutral_eV": {"caution": "Some of these results are doubtful; see the notes after them.", "from bcc Cr": {"HSE06": 1.38, "r²SCAN+rVV10": 1.79, "rev-vdW-DF2": 2.29}, "notes_on_the_results": {"caution": ["At the charge 0 the same atoms were 0.2 eV lower as another defect, in HSE06, which isn't counted."]}}, "energy_released_as_the_free_neutral_atom_joins_the_sheet_eV": {"HSE06": 1.42, "r²SCAN+rVV10": 1.96, "rev-vdW-DF2": 2.04}, "charge_with_the_Fermi_level_at_mid_gap": {"HSE06": "+1 or 0", "screened hybrid": "+1 or 0", "r²SCAN+rVV10": "+1 or 0", "rev-vdW-DF2": "0"}, "charges_stable_within_the_gap": {"HSE06": [1, 0, -1], "screened hybrid": [1, 0, -1]}, "charge_transition_levels": [{"transition": "(+1/0)", "caution": "Some of these results are doubtful; see the notes after them.", "from_the_vacuum_eV": {"HSE06": -5.1, "screened hybrid": -5.25, "r²SCAN+rVV10": -5.25, "rev-vdW-DF2": -5.37, "r²SCAN+rVV10 with spin–orbit coupling": -5.25}, "above_the_valence_band_eV": {"HSE06": 1.03, "screened hybrid": 1.2, "r²SCAN+rVV10": 0.7, "rev-vdW-DF2": 0.49, "r²SCAN+rVV10 with spin–orbit coupling": 0.51}, "below_the_conduction_band_eV": {"HSE06": 0.94, "screened hybrid": 1.28, "r²SCAN+rVV10": 0.88, "rev-vdW-DF2": 0.82, "r²SCAN+rVV10 with spin–orbit coupling": 0.89}, "notes_on_the_results": {"caution": ["At the charge 0 the same atoms were 0.2 eV lower as another defect, in HSE06, which isn't counted."]}}, {"transition": "(0/-1)", "caution": "Some of these results are doubtful; see the notes after them.", "from_the_vacuum_eV": {"HSE06": -4.33, "screened hybrid": -4.53, "r²SCAN+rVV10": -4.57, "rev-vdW-DF2": -4.8, "r²SCAN+rVV10 with spin–orbit coupling": -4.55}, "above_the_valence_band_eV": {"HSE06": 1.8, "screened hybrid": 1.91, "r²SCAN+rVV10": 1.38, "rev-vdW-DF2": 1.06, "r²SCAN+rVV10 with spin–orbit coupling": 1.2}, "below_the_conduction_band_eV": {"HSE06": 0.18, "screened hybrid": 0.56, "r²SCAN+rVV10": 0.19, "rev-vdW-DF2": 0.25, "r²SCAN+rVV10 with spin–orbit coupling": 0.2}, "notes_on_the_results": {"caution": ["At the charge 0 the same atoms were 0.2 eV lower as another defect, in HSE06, which isn't counted."]}}], "agreement_of_the_methods": "HSE06, r²SCAN+rVV10 and rev-vdW-DF2 agree on the sign of the formation energy from the elements, and span 0.91 eV, or 40% of the largest. HSE06, screened hybrid, r²SCAN+rVV10 and rev-vdW-DF2 agree on its charge at mid-gap, though a level lies close to there. From the vacuum, the 4 functionals' (+1/0) levels span 0.27 eV, or 14% of HSE06's gap. From the vacuum, the 4 functionals' (0/-1) levels span 0.47 eV, or 24% of HSE06's gap.", "states": [{"charge": 1, "method": "HSE06", "net_spin_μB": 5, "structure": "One Cr lies 1.57 Å beyond the sheet's outer plane of atoms, in line with a site of Pt along the normal, with 3 Se at 2.63 Å and 1 Pt at 2.92 Å.", "largest_moments_μB": ["Cr 4.56", "Pt 0.06"], "Bader_charges_e": ["Cr +0.83"], "one_electron_levels_in_the_gap_eV": {"HSE06": ["0.20 (×2): up, filled, 47% on Se, 44% on Cr, 9% on Pt", "1.69: up, empty, 52% on Se, 35% on Pt, 13% on Cr", "1.87: down, empty, 57% on Se, 39% on Pt"], "r²SCAN+rVV10 with spin–orbit coupling": ["0.01: filled", "0.19: filled", "0.27: filled", "1.06: empty", "1.29 (×2): empty", "1.32: empty", "1.38 (×2): empty"]}, "charge_correction_eV": 0.87, "nearest_atoms": ["Cr 0.00 0.00 2.88", "Se 1.84 -1.06 1.33", "Se -1.84 -1.06 1.33", "Se 0.00 2.13 1.33", "Pt 0.00 0.00 -0.04"], "next_states_found": [{"higher_by_eV": {"HSE06": 0.15}, "net_spin_μB": 5, "structure": "One Cr lies 1.64 Å beyond the sheet's outer plane of atoms, in line with a site of Se on the sheet's far side along the normal, with 3 Se at 2.66 Å."}, {"higher_by_eV": {"HSE06": 0.58}, "net_spin_μB": 3, "structure": "One Cr lies 0.36 Å beyond the sheet's outer plane of atoms, in a hollow, with 4 Se at 2.37, 2.43, 2.52 and 2.84 Å and 3 Pt at 2.62, 2.72 and 2.88 Å. Of the host's atoms, these have drawn apart: Pt–Se from 2.50 to 3.56 Å. The sheet bends by 0.2 Å across the cell. Its moments are opposed (a broken-symmetry state), so this isn't a true gap between multiplets."}]}, {"charge": 0, "method": "HSE06", "net_spin_μB": 4, "structure": "One Cr lies 1.07 Å beyond the sheet's outer plane of atoms, with 3 Se at 2.42 and 2.69 (×2) Å and 1 Pt at 2.55 Å. Of the host's atoms, these have drawn apart: Pt–Se from 2.50 to 3.53 Å.", "largest_moments_μB": ["Cr 4.20", "Se -0.20", "Pt -0.16"], "Bader_charges_e": ["Cr +0.90"], "one_electron_levels_in_the_gap_eV": {"HSE06": ["0.23: up, filled, 63% on Se, 23% on Cr, 14% on Pt", "0.49: up, filled, 53% on Se, 31% on Cr, 16% on Pt", "1.79: up, empty, 50% on Se, 33% on Pt, 16% on Cr", "1.93: up, empty, 49% on Se, 35% on Pt, 16% on Cr", "0.44: down, filled, 67% on Se, 30% on Pt"], "r²SCAN+rVV10 with spin–orbit coupling": ["0.01: filled", "0.27: filled", "0.36: filled", "0.42: filled", "1.20: empty", "1.32: empty", "1.35: empty"]}, "nearest_atoms": ["Cr 0.00 0.00 2.42", "Se 2.04 -1.18 1.86", "Pt -0.53 0.31 -0.05", "Se -0.49 2.40 1.30", "Se -2.32 -0.78 1.30"], "next_states_found": [{"higher_by_eV": {"HSE06": 0.14}, "net_spin_μB": 6, "structure": "One Cr lies 1.56 Å beyond the sheet's outer plane of atoms, in line with a site of Se on the sheet's far side along the normal, with 3 Se at 2.60 Å."}, {"higher_by_eV": {"HSE06": 0.21}, "net_spin_μB": 6, "structure": "One Cr lies 1.58 Å beyond the sheet's outer plane of atoms, in line with a site of Pt along the normal, with 3 Se at 2.64 Å and 1 Pt at 2.92 Å."}]}, {"charge": -1, "method": "HSE06", "net_spin_μB": 3, "structure": "One Se lies 1.24 Å outwards and 1.06 Å sideways from a site of Se, with 1 Cr at 2.30 Å and 1 Pt at 2.56 Å. From it, that site's other neighbours are 2 Pt at 3.92 Å. One Cr lies 0.23 Å outwards and 0.97 Å sideways from a site of Se, with 4 Se at 2.30, 2.99 (×2) and 3.04 Å and 2 Pt at 2.47 Å. The sheet bends by 0.2 Å across the cell.", "largest_moments_μB": ["Cr 3.50", "Se -0.14", "Se -0.14", "Se -0.12", "Pt -0.10", "Pt -0.10"], "Bader_charges_e": ["Se -0.59", "Cr +1.08"], "one_electron_levels_in_the_gap_eV": {"HSE06": ["0.09: up, filled, 76% on Se, 14% on Pt, 10% on Cr", "0.45: up, filled, 67% on Se, 17% on Pt, 16% on Cr", "0.72: up, filled, 73% on Se, 13% on Cr, 13% on Pt", "0.01: down, filled, 83% on Se, 13% on Pt", "0.35: down, filled, 73% on Se, 22% on Pt, 5% on Cr", "0.51: down, filled, 72% on Se, 23% on Pt, 5% on Cr"], "r²SCAN+rVV10 with spin–orbit coupling": ["0.07: filled", "0.27: filled", "0.40 (×2): filled", "0.77: filled"]}, "charge_correction_eV": 0.77, "nearest_atoms": ["Se 0.00 -1.02 2.70", "Cr 0.00 1.02 1.63", "Pt 0.00 -2.21 0.43", "Pt 1.91 1.17 0.08", "Pt -1.91 1.17 0.08", "Se 1.88 3.33 1.33", "Se -1.88 3.33 1.33", "Se -1.73 -1.04 -0.94", "Se 1.73 -1.04 -0.94", "Se 0.00 2.13 -1.20", "Se 1.94 -3.30 1.51", "Se -1.94 -3.30 1.51", "Pt 0.00 4.33 0.00", "Se -3.72 0.11 1.39", "Se 3.72 0.11 1.39"], "next_states_found": [{"higher_by_eV": {"HSE06": 0.13}, "net_spin_μB": 5, "structure": "One Cr lies 1.13 Å beyond the sheet's outer plane of atoms, in a hollow, with 3 Se at 2.46 and 2.65 (×2) Å and 1 Pt at 2.66 Å. Of the host's atoms, these have drawn apart: Pt–Se from 2.50 to 3.51 Å. The sheet bends by 0.2 Å across the cell."}, {"higher_by_eV": {"HSE06": 0.54}, "net_spin_μB": 7, "structure": "One Cr lies 1.35 Å beyond the sheet's outer plane of atoms, in line with a site of Pt along the normal, with 3 Se at 2.58 and 2.60 (×2) Å and 1 Pt at 2.77 Å. Of the host's atoms, these have drawn apart: Pt–Se from 2.50 to 3.06 Å."}]}], "lowest_neutral_shapes_of_the_search": [{"method": "r²SCAN+rVV10, roughly, in the small cell", "above_the_lowest_eV": 0.0, "net_spin_μB": 4, "structure": "One Cr lies 1.03 Å beyond the sheet's outer plane of atoms, in a hollow, with 3 Se at 2.38 and 2.61 (×2) Å and 1 Pt at 2.53 Å. Of the host's atoms, these have drawn apart: Pt–Se from 2.51 to 3.50 Å."}, {"method": "r²SCAN+rVV10, roughly, in the small cell", "above_the_lowest_eV": 0.07, "net_spin_μB": 2, "structure": "One Se lies 1.02 Å outwards and 0.78 Å sideways from a site of Se, with 1 Cr at 2.24 Å and 1 Pt at 2.54 Å. From it, that site's other neighbours are 2 Pt at 3.65 Å. One Cr lies 0.17 Å outwards and 1.28 Å sideways from a site of Se, with 4 Se at 2.24, 2.69 (×2) and 2.98 Å and 2 Pt at 2.46 Å."}, {"method": "r²SCAN+rVV10, roughly, in the small cell", "above_the_lowest_eV": 0.15, "net_spin_μB": 6, "structure": "One Cr lies 1.49 Å beyond the sheet's outer plane of atoms, in line with a site of Pt along the normal, with 3 Se at 2.57 Å and 1 Pt at 2.85 Å."}, {"method": "r²SCAN+rVV10, roughly, in the small cell", "above_the_lowest_eV": 0.18, "net_spin_μB": 4, "structure": "One Cr lies 0.45 Å beyond the sheet's outer plane of atoms, in a hollow, with 4 Se at 2.35, 2.45, 2.55 and 2.97 Å and 3 Pt at 2.57, 2.80 and 3.04 Å. Of the host's atoms, these have drawn apart: Pt–Se from 2.51 to 3.58 Å."}], "the_same_neutral_atoms_as_another_defect": {"lower_by_eV": {"HSE06": 0.25, "r²SCAN+rVV10": 0.6}, "method": "HSE06", "net_spin_μB": 2, "structure": "One Pt lies 1.90 Å along the normal and 0.41 Å sideways from a site of Pt, with 3 Se at 2.36, 2.44 and 2.58 Å and 1 Cr at 2.44 Å. From it, that site's other neighbours are 3 Se at 3.67, 3.94 and 4.51 Å. One Cr lies 0.41 Å along the normal and 0.31 Å sideways from a site of Pt, with 5 Se at 2.43, 2.48, 2.50, 2.65 and 2.97 Å and 1 Pt at 2.44 Å. The sheet bends by 0.1 Å across the cell."}, "run_times": ["r²SCAN+rVV10 single point in our DFT code (36 atoms): 16 s on 4 vCPUs (AMD EPYC).", "r²SCAN+rVV10 rough relaxations of the search, up to eight in turn, in our DFT code, 23 runs (37 atoms): 113 to 2,362 s each on 4 vCPUs (AMD EPYC 9755).", "relaxations with a learned potential, and not DFT (37 atoms): 2 s on one shared H100.", "relaxations with the learned potential PET-MAD, and not DFT (37 atoms): 85 s on 16 vCPUs (AMD EPYC).", "r²SCAN+rVV10 single point in our DFT code, 7 runs (75 to 76 atoms): 33 to 209 s each on 16 vCPUs (AMD EPYC, AMD EPYC 9755, Intel Xeon 6975P-C).", "r²SCAN+rVV10 relaxation in our DFT code, 18 runs (76 atoms): 159 to 359 s each on 16 vCPUs (AMD EPYC 9755, Intel Xeon 6975P-C).", "HSE06 single point in our DFT code (75 atoms): 15 s on one H200.", "HSE06 relaxation in our DFT code, 23 runs (76 atoms): 14 to 28 s each on one H100.", "r²SCAN+rVV10 search for a lower electronic state in our DFT code, 7 runs (76 atoms): 329 to 605 s each on 16 vCPUs (AMD EPYC 9755, Intel Xeon 6975P-C).", "HSE06 search for a lower electronic state in our DFT code, 7 runs (76 atoms): 33 to 54 s each on one H100.", "screened hybrid single point in our DFT code (75 atoms): 23 s on one H200.", "screened hybrid single point with a search for a lower electronic state in our DFT code, 5 runs (76 atoms): 76 to 106 s each on one H100.", "rev-vdW-DF2 single point in our DFT code (75 atoms): 21 s on 16 vCPUs (AMD EPYC).", "rev-vdW-DF2 relaxation with a search for a lower electronic state in our DFT code, 5 runs (76 atoms): 147 to 214 s each on 16 vCPUs (AMD EPYC 9755, Intel Xeon 6975P-C).", "r²SCAN+rVV10 spin–orbit single point in our DFT code (75 atoms): 12 s on one H100.", "r²SCAN+rVV10 spin–orbit single point with a search for a lower electronic state in our DFT code, 5 runs (76 atoms): 31 to 53 s each on one H100."]}